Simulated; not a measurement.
{"material": "ZrO2 with La on 6.25% of the cation sites and V on 6.25% of the cation sites, stress-free", "series": ["ZrO2 with 2 La on cation sites and 2 X on cation sites, in a cell of 32 formula units, stress-free: the element X changes", "Fluorite oxides with 2 La on cation sites and 2 V on cation sites, in a cell of 32 formula units, stress-free: the host changes", "ZrO2 with 2 X on cation sites and 2 V on cation sites, in a cell of 32 formula units, stress-free: the element X changes", "ZrO2 with n La on cation sites and n V on cation sites, in a cell of 32 formula units, stress-free: the number n changes"], "method": "Plane-wave PAW DFT in our DFT code, with static nuclei, in a neutral periodic cell of 32 formula units, Zr28La2V2O64. Structures were searched with the learned potential PET-MAD, which also proposed the steps, and relaxed on r²SCAN+rVV10's forces at the k-point (¼, ¼, ¼). Values in r²SCAN, PBEsol and LDA are each relaxed again in that functional, on its own lattice, and HSE06's are single points on the r²SCAN+rVV10 structures. Energies, gaps and charges are taken on four k-points that include Γ, after a search for lower electronic states, which also tries spin in the main method, and in the others if the gap is narrow. A gap is between the last filled and the first empty level there, a defect's included. The smooth cutoff is centred at 570 eV, or 510 eV in HSE06. The cell's edges are free and its angles held, but for the monoclinic phase's own. The polar phase's long axis is a, its polar and spacer layers alternate along b, and its polar axis is c. Space groups are those of the pure oxides. Each phase was tested for a plateau by relaxing its atoms further, towards 0.001 eV/Å, and then its cell if they moved, and any fall of over 0.5 meV per formula unit was kept. The cations are in one fixed quasi-random arrangement. Coordinations are Hoppe's effective ones, with their weighted bond lengths. The search for the tetragonal phase leans against forms in which Hf and Zr lose their eighth bond, and of two searches for a sevenfold phase, one that keeps it whole is preferred to one that half collapses. Two cells' levels are lined up by the mean electrostatic potential at their O atoms. There is no vibrational, surface or interface energy.", "known_errors": ["The checks against measurements give mean differences, for r²SCAN+rVV10 unless another method is named. Our marks were set beforehand. A value's is in brackets, and changes between compositions or stresses have to be within 50% of their size, with 80% going the right way.", "The polar phase's lattice constants, against measured ones of HfO2 with Ce, Y or Zr and of ZrO2: 0.6% off on 16 values (mark 1%). This met our marks.", "The HSE06 gap, against a film of Hf0.5Zr0.5O2: 6% too high on 1 value (mark 10%). This met our marks.", "The tetragonal phase's energy over the monoclinic's at 0 K, against the heats of that change in hot HfO2 and ZrO2: 28% too high on 2 values (mark 30%); the change is 98% off. This missed our marks.", "Whether the dopants with which one lab found a high remanent polarisation (Y, La, Sr, Ba, Nd, Sm and Er) favour polar over monoclinic HfO2, at 6.25%, more than those with a low one (Al, Ga, In, Mg, Co and Ni): 42 of 42 pairs go the right way. This met our marks. The order within either group wasn't tested.", "Which way HfO2's phases move with more Y, Sr, Ba, Mg or Ce, against experiment: 5 of 6 go the right way. This met our marks. The wrong one is Mg's.", "Other dopants weren't checked, nor the effects of vacancies or strain.", "VASP's r²SCAN+rVV10 differs by 6% on 23 energies (of 36 meV per formula unit on average).", "In undoped crystals, on 33 energies (of 47 meV per formula unit on average), the differences from the RPA are 6% for r²SCAN+rVV10, 33% for r²SCAN, 13% for PBEsol, 35% for LDA and 50% for HSE06.", "A doped cell's stress-free phases are searched twice, the second time harder. So a lower form may remain.", "Another quasi-random arrangement of the dopants changed 84 energies between phases by 24% on average, and 28 meV per formula unit at most."], "energy_over_the_monoclinic_phase_meV_per_formula_unit": {"antipolar orthorhombic (Pbca)": {"r²SCAN+rVV10": 26.8, "r²SCAN": 49.5, "PBEsol": 41.9, "LDA": 21.4, "HSE06": 72.6, "methods_agree_on_the_sign": "yes"}, "tetragonal (P4₂/nmc)": {"r²SCAN+rVV10": -31.7, "r²SCAN": -12.7, "PBEsol": -10.5, "LDA": -35.9, "HSE06": -0.5, "methods_agree_on_the_sign": "too close to tell"}}, "lowest_of_these": {"r²SCAN+rVV10": "tetragonal", "r²SCAN": "tetragonal", "PBEsol": "tetragonal", "LDA": "tetragonal", "HSE06": "tetragonal or monoclinic (within 2 meV)"}, "r²SCAN+rVV10_over_the_polar_phase_in_two_other_quasi_random_arrangements_searched_once_meV_per_formula_unit": ["no polar phase was found", {"monoclinic": -15.4, "antipolar": 6.2, "tetragonal": -11.9}], "phases": {"polar orthorhombic (Pca2₁)": {"search": "PET-MAD relaxed 67 starts, of which 51 kept this phase, and r²SCAN+rVV10 refined 2.", "not_found": "In r²SCAN+rVV10 it relaxed to a structure nearer to the tetragonal phase. It ended 0.23 Å rms from the pure tetragonal phase, with 0 atoms over 0.7 Å from its sites, and 12% of the way to the monoclinic phase. That end lies at -31.7 meV per formula unit from the monoclinic phase."}, "monoclinic (P2₁/c)": {"search": "PET-MAD relaxed 51 starts, of which 51 kept this phase, and r²SCAN+rVV10 refined 2.", "r²SCAN+rVV10": {"a_b_c_A": [5.406, 5.158, 5.189], "angles_deg": [90.0, 90.0, 98.1], "volume_per_cation_site_A3": 35.81, "by_element": {"La": {"coordination": 6.5, "bond_A": 2.364, "bader_charge_e": 2.15}, "Zr": {"coordination": 6.4, "bond_A": 2.133, "bader_charge_e": 2.68}, "V": {"coordination": 4.3, "bond_A": 1.808, "bader_charge_e": 2.35}, "O": {"coordination": 3.1, "bond_A": 2.104, "bader_charge_e": -1.31}}}, "r²SCAN": {"a_b_c_A": [5.424, 5.173, 5.2], "angles_deg": [90.0, 90.0, 98.2]}, "PBEsol": {"a_b_c_A": [5.375, 5.146, 5.199], "angles_deg": [90.0, 90.0, 98.7]}, "LDA": {"a_b_c_A": [5.311, 5.101, 5.174], "angles_deg": [90.0, 90.0, 98.7]}, "gap_eV": {"r²SCAN+rVV10": 2.39, "r²SCAN": 2.41, "PBEsol": 2.03, "LDA": 1.99, "HSE06": 3.54}}, "antipolar orthorhombic (Pbca)": {"search": "PET-MAD relaxed 51 starts, of which 51 kept this phase, and r²SCAN+rVV10 refined 2.", "r²SCAN+rVV10": {"a_b_c_A": [5.276, 5.058, 5.11], "volume_per_cation_site_A3": 34.09, "by_element": {"La": {"coordination": 6.9, "bond_A": 2.386, "bader_charge_e": 2.15}, "Zr": {"coordination": 6.7, "bond_A": 2.148, "bader_charge_e": 2.68}, "V": {"coordination": 4.5, "bond_A": 1.853, "bader_charge_e": 2.34}, "O": {"coordination": 3.2, "bond_A": 2.122, "bader_charge_e": -1.31}}}, "r²SCAN": {"a_b_c_A": [5.294, 5.074, 5.128]}, "PBEsol": {"a_b_c_A": [5.263, 5.048, 5.098]}, "LDA": {"a_b_c_A": [5.214, 5.008, 5.051]}, "gap_eV": {"r²SCAN+rVV10": 1.93, "r²SCAN": 1.96, "PBEsol": 1.73, "LDA": 1.66, "HSE06": 3.03}}, "tetragonal (P4₂/nmc)": {"search": "PET-MAD relaxed 67 starts, of which 67 kept this phase, and r²SCAN+rVV10 refined 6.", "r²SCAN+rVV10": {"a_b_c_A": [5.222, 5.145, 5.112], "volume_per_cation_site_A3": 34.33, "by_element": {"La": {"coordination": 7.8, "bond_A": 2.421, "bader_charge_e": 2.16}, "Zr": {"coordination": 6.5, "bond_A": 2.146, "bader_charge_e": 2.69}, "V": {"coordination": 4.0, "bond_A": 1.74, "bader_charge_e": 2.31}, "O": {"coordination": 3.0, "bond_A": 2.1, "bader_charge_e": -1.32}}, "rms_shift_from_the_pure_phase_A": 0.23, "share_of_Hf_and_Zr_with_eight_bonds_of_those_that_vacancies_allow": 0.86}, "r²SCAN": {"a_b_c_A": [5.246, 5.155, 5.124]}, "PBEsol": {"a_b_c_A": [5.201, 5.134, 5.099]}, "LDA": {"a_b_c_A": [5.12, 5.106, 5.055]}, "gap_eV": {"r²SCAN+rVV10": 2.84, "r²SCAN": 2.88, "PBEsol": 2.52, "LDA": 2.42, "HSE06": 3.99}}, "non-polar orthorhombic (Pbcn)": {"search": "PET-MAD relaxed 27 starts, of which 0 kept this phase, and r²SCAN+rVV10 refined 2.", "not_found": "In r²SCAN+rVV10 it relaxed to a structure nearer to the tetragonal phase. It ended 0.23 Å rms from the pure tetragonal phase, with 0 atoms over 0.7 Å from its sites, and 12% of the way to the monoclinic phase. That end lies at -31.7 meV per formula unit from the monoclinic phase."}}, "r²SCAN+rVV10_structure_of_the_polar_start's_end": {"cell_A": [[10.444, 0.0, 0.0], [0.0, 10.289, 0.0], [0.0, 0.0, 10.223]], "fractional_positions": {"La": "0.0015 0.9962 0.0216; 0.5024 0.4980 0.5244", "Zr": "0.9951 0.0096 0.5173; 0.9961 0.2496 0.2649; 0.0090 0.2516 0.7609; 0.9924 0.4917 0.0135; 0.0018 0.5053 0.5111; 0.9896 0.7533 0.2731; 0.0027 0.7469 0.7674; 0.2593 0.9924 0.2602; 0.2510 0.0019 0.7673; 0.2434 0.2485 0.0217; 0.2538 0.2450 0.5213; 0.2429 0.5053 0.7722; 0.2540 0.7422 0.0208; 0.2341 0.7670 0.5122; 0.5077 0.0102 0.0230; 0.4911 0.9963 0.5184; 0.5028 0.2510 0.2719; 0.4889 0.2516 0.7793; 0.5011 0.5077 0.0202; 0.5085 0.7504 0.2662; 0.7446 0.0032 0.2742; 0.7498 0.9991 0.7753; 0.7461 0.2514 0.0134; 0.7432 0.2376 0.5294; 0.7519 0.4998 0.2670; 0.7587 0.4900 0.7597; 0.7546 0.7502 0.0129; 0.7529 0.7483 0.5185", "V": "0.2516 0.5049 0.2700; 0.4986 0.7500 0.7727", "O": "0.1473 0.1179 0.1597; 0.0952 0.1619 0.4128; 0.1427 0.1156 0.6456; 0.1212 0.1428 0.8903; 0.0871 0.3468 0.1173; 0.1611 0.4076 0.3723; 0.1059 0.3681 0.6250; 0.1442 0.3831 0.8862; 0.1618 0.5918 0.1569; 0.0931 0.6555 0.4086; 0.1558 0.6245 0.6441; 0.0965 0.6326 0.9052; 0.1222 0.8401 0.1517; 0.1399 0.9047 0.3968; 0.0912 0.8670 0.6351; 0.1592 0.8702 0.8846; 0.3912 0.1455 0.1460; 0.3470 0.0952 0.4054; 0.3939 0.1391 0.6447; 0.3616 0.1015 0.8997; 0.3390 0.4025 0.1685; 0.3970 0.3338 0.4130; 0.3515 0.3803 0.6679; 0.4000 0.3484 0.9289; 0.4077 0.6526 0.1324; 0.3375 0.6059 0.3786; 0.4010 0.6592 0.6706; 0.3422 0.5928 0.9137; 0.3564 0.8979 0.1146; 0.3879 0.8520 0.3845; 0.3374 0.9017 0.6204; 0.4060 0.8460 0.8738; 0.6391 0.1272 0.1362; 0.5992 0.1219 0.3876; 0.6428 0.0951 0.6317; 0.6075 0.1407 0.8894; 0.5906 0.3830 0.1552; 0.6628 0.3685 0.3951; 0.6184 0.3493 0.6634; 0.6469 0.4019 0.9077; 0.6536 0.6225 0.1276; 0.6142 0.6319 0.3766; 0.6648 0.6164 0.6391; 0.5869 0.6535 0.8829; 0.6001 0.8886 0.1672; 0.6406 0.8825 0.4199; 0.5840 0.8572 0.6753; 0.6538 0.9021 0.9247; 0.8764 0.1351 0.1590; 0.8507 0.1240 0.4040; 0.8932 0.1301 0.6505; 0.8511 0.1273 0.8939; 0.8414 0.3866 0.1256; 0.9125 0.3926 0.3704; 0.8586 0.3794 0.6240; 0.8974 0.3705 0.8785; 0.9081 0.6258 0.1434; 0.8528 0.6274 0.3947; 0.9076 0.6246 0.6445; 0.8443 0.6133 0.8966; 0.8454 0.8694 0.1495; 0.8913 0.8808 0.3909; 0.8411 0.8828 0.6366; 0.8869 0.8594 0.8796"}}, "run_times": ["one phase's search with PET-MAD, and its r²SCAN+rVV10 relaxations in our DFT code, 20 runs (96 atoms): 157 to 817 s each on 8 vCPUs (AMD EPYC, AMD EPYC 9755, Intel Xeon).", "tighter r²SCAN+rVV10 relaxations of the phases in our DFT code, 10 runs (96 atoms): 58 to 79 s each on 8 vCPUs (AMD EPYC 9755).", "r²SCAN+rVV10 single points in our DFT code, with a search for lower electronic states and Bader charges (96 atoms): 1,097 s on 8 vCPUs (AMD EPYC 9755).", "the phases, bands and saddle relaxed again in r²SCAN, in our DFT code, with steps from PET-MAD (96 atoms): 189 s on 8 vCPUs (AMD EPYC 9755).", "tighter r²SCAN relaxations of the phases in our DFT code (96 atoms): 207 s on 8 vCPUs (AMD EPYC 9755).", "r²SCAN single points in our DFT code, with a search for lower electronic states (96 atoms): 224 s on 8 vCPUs (AMD EPYC 9755).", "the phases, bands and saddle relaxed again in PBEsol, in our DFT code, with steps from PET-MAD (96 atoms): 134 s on 8 vCPUs (AMD EPYC 9755).", "tighter PBEsol relaxations of the phases in our DFT code (96 atoms): 126 s on 8 vCPUs (AMD EPYC 9755).", "PBEsol single points in our DFT code, with a search for lower electronic states (96 atoms): 56 s on 8 vCPUs (AMD EPYC 9755).", "the phases, bands and saddle relaxed again in LDA, in our DFT code, with steps from PET-MAD (96 atoms): 249 s on 8 vCPUs (AMD EPYC 9755).", "tighter LDA relaxations of the phases in our DFT code (96 atoms): 142 s on 8 vCPUs (AMD EPYC 9755).", "LDA single points in our DFT code, with a search for lower electronic states (96 atoms): 55 s on 8 vCPUs (AMD EPYC 9755).", "HSE06 single points in our DFT code, with a search for lower electronic states (96 atoms): 27 s on one H100.", "r²SCAN+rVV10 single points in our DFT code, with a search for lower electronic states (96 atoms): 254 s on 8 vCPUs (AMD EPYC 9755)."]}